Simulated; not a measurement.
{"material": "amorphous Sn₇₁Ga₁₅In₁₄ oxide", "nominal_atomic_percent": {"Ga": 5.25, "In": 4.9, "O": 64.97, "Sn": 24.87}, "how_its_cells_were_made": "The learned potential PET-MAD-S 1.6 cooled 6 melts of about 100 atoms (starting temperature 3100 to 3900 K) at 69 to 240 K/ps, with its pressure corrected to DFT's, to 45% of their starting temperature, and then to 300 K in a few ps. VASP, in r²SCAN+rVV10 without spin, then relaxed each glass's atoms and volume at 0 K. Springs kept the hot anions from pairing. So fast a quench leaves more disorder than a real glass has, and the composition may really crystallise or unmix.", "cell": "Number 6 of 6. One cell's values scatter about the glass's.", "atoms_in_the_cell": {"Ga": 5, "In": 5, "O": 65, "Sn": 25}, "structure": {"method": "A learned potential's quench, last relaxed in r²SCAN+rVV10 by our DFT code.", "cubic_cell_side_angstrom": 10.771, "positions_angstrom": {"Ga": [[10.07, 8.95, 8.29], [2.2, 4.7, 1.83], [2.17, 2.04, 3.83], [7.15, 3.14, 2.93], [3.43, 2.99, 9.59]], "In": [[7.49, 7.04, 10.66], [2.8, 8.74, 7.68], [4.77, 4.02, 4.12], [7.44, 0.8, 5.02], [0.66, 6.6, 9.93]], "O": [[1.72, 2.52, 9.92], [1.09, 5.04, 5.42], [3.95, 10.53, 5.6], [6.88, 6.8, 8.56], [2.68, 2.93, 2.1], [0.4, 5.05, 2.36], [9.51, 3.01, 5.58], [3.34, 2.79, 5.1], [8.77, 6.13, 1.38], [1.45, 9.04, 5.91], [6.49, 5.01, 3.35], [3.61, 8.09, 9.61], [10.03, 1.83, 9.2], [5.46, 10.65, 1.4], [4.56, 4.23, 10.39], [8.92, 10.34, 1.47], [0.99, 7.65, 3.68], [2.82, 0.19, 8.05], [6.16, 7.78, 2.83], [8.33, 1.38, 7.02], [8.87, 3.9, 3.04], [4.66, 8.15, 6.89], [9.54, 0.2, 4.69], [1.52, 0.86, 5.22], [8.62, 9.92, 9.05], [0.33, 10.54, 10.46], [0.9, 2.33, 7.34], [3.42, 3.15, 7.73], [10.43, 4.69, 10.39], [3.15, 0.59, 3.14], [2.32, 5.75, 0.3], [9.54, 6.14, 4.35], [1.45, 5.07, 8.49], [4.66, 1.81, 10.4], [8.61, 8.22, 3.08], [6.94, 9.99, 6.39], [6.58, 7.43, 5.4], [6.7, 2.85, 5.04], [7.9, 1.41, 3.0], [9.36, 7.15, 9.41], [9.84, 7.61, 6.82], [4.43, 5.25, 5.75], [10.77, 10.54, 7.55], [2.99, 0.02, 0.26], [7.43, 5.34, 6.34], [9.42, 4.42, 7.76], [6.34, 10.2, 3.89], [2.25, 6.85, 6.76], [0.79, 10.31, 2.71], [5.35, 2.67, 2.58], [7.32, 1.26, 9.91], [3.51, 5.47, 2.93], [5.36, 6.66, 0.67], [9.87, 2.05, 1.09], [0.38, 2.47, 3.52], [3.8, 8.45, 4.1], [5.36, 10.0, 8.9], [6.8, 8.89, 0.31], [3.32, 8.55, 1.39], [7.43, 3.66, 0.86], [0.41, 7.89, 0.89], [6.88, 3.89, 8.5], [5.66, 1.58, 7.33], [0.99, 8.38, 8.87], [4.21, 5.7, 8.2]], "Sn": [[3.79, 1.43, 6.68], [1.13, 0.81, 8.91], [4.3, 7.24, 2.5], [8.65, 6.23, 7.74], [4.71, 9.51, 10.64], [5.63, 6.39, 6.94], [6.31, 3.01, 10.14], [7.12, 9.59, 2.18], [7.74, 3.32, 6.77], [0.7, 7.18, 5.59], [10.41, 4.22, 4.28], [9.89, 0.92, 2.81], [1.55, 9.57, 0.99], [9.14, 0.59, 10.49], [10.25, 7.13, 2.49], [4.12, 1.39, 1.59], [10.45, 1.2, 6.16], [2.74, 4.92, 6.88], [0.17, 3.58, 8.79], [4.04, 6.17, 10.09], [7.53, 6.61, 3.86], [2.31, 9.91, 4.35], [9.41, 4.09, 1.16], [5.41, 9.13, 5.33], [6.92, 0.15, 8.16]]}}, "density": {"method": "The volume that VASP's r²SCAN+rVV10 gave after the learned potential's quench.", "known_error": "It was 4% from the measured density (root mean square) in 45 oxide glasses and dense films.", "g_per_cm3": 6.55}, "thermal_conductivity": {"method": "Calculated by the harmonic theory of Allen and Feldman, in r²SCAN+rVV10 without spin, by our plane-wave PAW DFT code. That relaxed the cell's atoms again at its volume, to 0.003 eV/Å, and found its force constants by perturbation theory, at 500 eV and Γ. They were interpolated to 4×4×4 wavevectors, with the long-ranged forces of the Born charges. A mode's diffusivity sums its couplings to the others by the heat flux, and we gave that sum's delta function a Gaussian's standard deviation of 1.1 meV, which is four spacings of the lower half of the modes. The modes have Bose–Einstein statistics, and the structure is frozen at every temperature. Anharmonicity, the long free paths of sound waves, any electrons' heat and a film's interfaces are left out.", "known_error": "It usually reads low, and it failed its check on films. For about 55 bulk oxide glasses at room temperature, it gave a median 0.8 of the measured value, and 0.65 to 1.1 for eight in ten. About a quarter of those were measured as diffusivities, which we multiplied by our own heat capacities. For 19 oxide and nitride films the median was 0.8 too, but that range was 0.5 to 1.6, and it predicted the changes between one laboratory's films no better than assuming none. In–Zn and In–Ga–Zn oxides read 0.45 to 0.75, and no oxide of Hf or Zr could be checked. Other temperatures are nearly unchecked, and the cold values can be much lower still, as Si₃N₄'s was at 100 K.", "at_300_k_w_per_m_k": 0.809, "along_x_y_and_z_at_300_k_w_per_m_k": [0.803, 0.837, 0.785], "by_temperature_w_per_m_k": {"100 K": 0.436, "150 K": 0.584, "200 K": 0.686, "250 K": 0.758, "300 K": 0.809, "400 K": 0.871, "500 K": 0.905, "600 K": 0.926}}, "dielectric_response": {"method": "Perturbation theory in r²SCAN+rVV10 by our DFT code, on a shifted 2×2×2 mesh, with the ions' part from the harmonic modes at Γ. One soft mode can dominate that part in a cell.", "known_error": "These weren't themselves checked against measurements. In 356 oxide cells both constants were a median 2% above those of a method in VASP, whose static constant erred by about 25% against measured oxides. That one was 1.6 to 1.8 times too high for five of nine films with much La or Zr, and only 0.4 to 0.6 of the four highest measured constants, those of Nb₂O₅, SrTa₂O₆, LaLuO₃ and a bismuth borate.", "electronic_dielectric_constant": 4.34, "static_dielectric_constant": 14.8, "mean_born_charges_e": {"Ga": 3.08, "In": 3.45, "O": -2.09, "Sn": 4.13}}, "notes_on_the_results": {"remarks": ["1 of the 6 melts showed Bragg peaks at first, and ended amorphous only when cooled again, faster."]}, "run_times": ["r²SCAN+rVV10 relaxation, perturbation theory with a field and Allen–Feldman sums in our DFT code (100 atoms): 675 s on 16 vCPUs (AMD EPYC)."]}